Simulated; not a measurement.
{"formula": "TiSn2O4", "space_group": "P4_2/mbc", "property": "point defect", "of": {"defect": "In on Sn's site"}, "method": {"name": "DD-RSH-CAM supercell at one k-point, with the atoms held where r²SCAN left them after a search in PBEsol, and corrected for its size", "program": "VASP 6.6.1, with our DFT code for the band gap and the permittivities, and pydefect 0.10.1 for the correction", "known_error": "Seventeen donors' levels were 0.19 eV from measured ones on average, but the six deeper than 0.1 eV were 0.4 off and the worst 1.7."}, "notes": ["Charges from +1 to −1 were calculated, in a supercell of 56 atoms whose images lie 10.4 Å apart. There, at one mean-value k-point, away from Γ, VASP relaxed seven defect structures with PBEsol, and then, with r²SCAN, the best at each charge that the defect held. A relaxation stops, often at its first step in the second functional, once it is predicted to gain under 4 meV more in the first or 8 meV in the second, and that gain is counted. One that runs out of steps may have up to 50 meV left. The size correction (after Kumagai and Oba) uses a static permittivity of 22 to over 200 by axis.", "VASP then ran DD-RSH-CAM on three of the defect's structures and on the perfect cell, with the atoms held. Those are the states that were stable in r²SCAN or might become so, and the hybrid hasn't tested any other charge. The valence-band top is the perfect cell's highest level, moved by r²SCAN's step from its k-point to the true top, and the gap of 2.3 eV is DD-RSH-CAM's by our DFT code. These values leave out spin–orbit coupling, which hardly changes the ground state's gap. DD-RSH-CAM's share of exact exchange falls from 100% at short range to 15% at long range, which is the inverse of the crystal's electronic permittivity, and is half way between at 0.4 Å. Where a band edge is made of d levels whose shell isn't full, DD-RSH-CAM's gap can be far too wide: by 1 to 3 eV in the monoxides from MnO to NiO (Liu et al., 2020, J. Phys.: Condens. Matter 32, 015502). In our tests it is 0.7 eV too wide in TiO₂, whose shell is empty, and in LiCoO₂, whose cobalt has no moment, it is 6.5 eV where HSE06 gives 4.2.", "Only the nearest neighbours are listed, so longer bonds may be left out.", "The remaining notes are on the crystal's structure and ground state.", "The gap in r²SCAN is typically 20 to 30% too narrow, by our tests."], "caution": "Some of these results are doubtful; see the notes after them.", "structure": {"cell": {"a": 8.535, "c": 5.922}, "sites": [["Ti", "4d", 0, 0.5, 0.25], ["Sn", "8h", 0.148, 0.1633, 0], ["O", "8g", 0.3366, 0.8366, 0.25], ["O", "8h", 0.0979, 0.6191, 0]], "relaxed_in": "r²SCAN", "starting_structure": "a calculated one from the Materials Project"}, "values": {"host_band_gap_eV": 2.32, "stable_charges": [1, 0, -1], "transition_levels": [{"charges": "+1/0", "above_valence_band_eV": 0.95, "below_conduction_band_eV": 1.38}, {"charges": "0/-1", "above_valence_band_eV": 1.09, "below_conduction_band_eV": 1.24}]}, "ground_state": {"method": "r²SCAN", "program": "our DFT code", "energy_above_hull_meV_per_atom": 23, "magnetic_order": "none"}, "notes_on_the_results": {"notes": ["As the Fermi level rises through the gap, the defect's charge goes from +1 to 0, then −1. (+1/0) lies 0.95 eV above the valence-band top and 1.38 eV below the conduction-band bottom. (0/−1) lies 1.09 eV above the valence-band top and 1.24 eV below the conduction-band bottom.", "Counting from the valence-band top, the study from r²SCAN's energies, in HSE06's gap of 2.0 eV, has (+1/0) at 0.75 eV; (0/−1) at 0.85 eV. That puts (+1/0) 1.21 eV and (0/−1) 1.11 eV below HSE06's conduction-band bottom.", "At a charge of −1, it has 3 O at 2.26 to 2.40 Å, where Sn had 3 O at 2.10 to 2.20 Å. At a charge of 0, with one unpaired electron and 43% of the atoms' spin on one In, it has 3 O at 2.12 to 2.23 Å, where Sn had 3 O at 2.10 to 2.20 Å. At a charge of +1, it has 3 O at 2.07 to 2.17 Å, where Sn had 3 O at 2.10 to 2.20 Å.", "The charge 0 is stable by only 0.07 eV, which is within this method's error, so it may not be stable at all."]}, "run_times": {"this_property": ["Our DFT code, r²SCAN DFPT permittivity and Born charges with their ground state (28 atoms, 54 k-points, further k-points of its own for the field's response): 76 s on 16 vCPUs (AMD EPYC).", "Our DFT code, RPA@r²SCAN dielectric matrix at one q-point with its ground state (28 atoms, 2 k-points, 1,799 empty bands, 150 eV screening cutoff): 79 s on 16 vCPUs (AMD EPYC).", "Our DFT code, DD-RSH-CAM single point (28 atoms, 54 k-points): 3.9 min on 16 vCPUs (AMD EPYC).", "Our DFT code, DD-RSH-CAM's screened stand-in single point with band energies (28 atoms, 54 k-points, bands at 1 k-point): 4.3 min on 16 vCPUs (AMD EPYC).", "Our DFT code, r²SCAN single point (28 atoms, 24 k-points): 16 s on 4 vCPUs (Intel Xeon 6975P-C).", "Our DFT code, HSE06 single point with band energies (28 atoms, 54 k-points, bands at 1 k-point): 4.2 min on 16 vCPUs (AMD EPYC).", "Our DFT code, r²SCAN single point with band energies (28 atoms, 54 k-points, bands at 4 k-points): 20 s on 4 vCPUs (AMD EPYC).", "Our DFT code, r²SCAN DFPT Γ-point phonons, permittivity and Born charges with their ground state (28 atoms, 54 k-points, further k-points of its own for the field's response): 3.7 min on 16 vCPUs (AMD EPYC).", "Our DFT code, r²SCAN DFPT Γ-point phonons with their ground state (28 atoms, 192 k-points): 12 min on 16 vCPUs (Intel Xeon).", "pydefect, finite-size charge corrections, 9 runs: 2 to 3 s each on 4 vCPUs (AMD EPYC), summing to 21 s.", "Its runs, timed or not, include those on the perfect crystal, and the semilocal search for the defect's structures."]}}